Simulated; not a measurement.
{"formula": "Ca2B8O15", "space_group": "P-1", "property": "refractive index and optical absorption", "method": {"name": "r²SCAN by independent particles, moved to HSE06's gap, without excitons, local fields, phonons or spin–orbit coupling", "program": "dft", "known_error": "We have no test on magnets, and in our tests on 54 other crystals with direct gaps over 1.2 eV, it missed the refractive index measured below the gap by 3% on average."}, "notes": ["In a magnet one shift for all transitions is crude, and those within an ion's own shell, which colour many such crystals, are missing.", "Local fields, which are strong in an O–O pair, would lower the index most along its bond, and can halve the birefringence.", "The onsets share the error of HSE06's gap. We have no test on such magnets, and in our tests on 44 magnetic insulators of 3d metals HSE06 missed the measured gap by 0.7 eV on average.", "Coordinates of k are in the reciprocal axes of the conventional cell.", "The remaining notes are on the crystal's structure and ground state.", "Where the moments lie on non-metals, the gap in r²SCAN can be far narrower than a hybrid functional's.", "r²SCAN can choose the wrong magnetic order, or give one to a crystal that really has none."], "caution": "The crystal's structure or ground state is in some doubt; see the notes after the results.", "structure": {"cell": {"a": 6.465, "b": 9.434, "c": 9.769, "alpha": 115.43, "beta": 89.8, "gamma": 100.07}, "sites": [["Ca", "2i", 0.0214, 0.2025, 0.2498], ["Ca", "2i", 0.339, 0.1762, 0.678], ["B", "2i", 0.0324, 0.1585, 0.9298], ["B", "2i", 0.0873, 0.3969, 0.6342], ["B", "2i", 0.2249, 0.828, 0.4719], ["B", "2i", 0.26, 0.9526, 0.2821], ["B", "2i", 0.2597, 0.5402, 0.3411], ["B", "2i", 0.3086, 0.7521, 0.0198], ["B", "2i", 0.4264, 0.5993, 0.76], ["B", "2i", 0.4356, 0.8262, 0.6818], ["O", "2i", -0.0055, 0.7627, 0.4492], ["O", "2i", 0.0407, 0.9301, 0.2292], ["O", "2i", 0.0423, 0.4936, 0.3419], ["O", "2i", 0.1164, 0.7618, 0.968], ["O", "2i", 0.1003, 0.0476, 0.9901], ["O", "2i", 0.2148, 0.2608, 0.9167], ["O", "2i", 0.2813, 0.9565, 0.4307], ["O", "2i", 0.2904, 0.4368, 0.689], ["O", "2i", 0.2914, 0.8972, 0.6378], ["O", "2i", 0.3544, 0.115, 0.2952], ["O", "2i", 0.3404, 0.6981, 0.7023], ["O", "2i", 0.3445, 0.6979, 0.3897], ["O", "2i", 0.3692, 0.8312, 0.1734], ["O", "2i", 0.3583, 0.4152, 0.2879], ["O", "2i", 0.4385, 0.6667, 0.9233]], "relaxed_in": "r²SCAN", "starting_structure": "a calculated one from the Materials Project"}, "values": {"refractive_index_at_long_wavelengths": 1.61, "electronic_permittivity": 2.6, "refractive_index_at_589_nm": 1.63, "refractive_index_at_589_nm_by_polarisation": {"at 21° from c": 1.58, "at 20° from b": 1.61, "at 36° from a": 1.72}, "birefringence_at_long_wavelengths": 0.114, "birefringence_at_589_nm": 0.143, "abbe_number": 31, "onset_of_direct_absorption_at_1_per_μm_eV": 3.38, "onset_above_band_gap_eV": 0.01, "onset_of_direct_absorption_at_10_per_μm_eV": 4.01, "direct_absorption_at_589_nm_per_μm": 0, "efficiency_of_an_ideal_solar_cell_0.5_μm_thick_by_direct_absorption_percent": 1.7}, "ground_state": {"method": "r²SCAN", "program": "dft", "energy_above_hull_meV_per_atom": 73, "magnetic_order": "ferromagnetic", "kind_of_order_is_decided_in_this_method": false}, "notes_on_the_results": {"notes": ["Every transition is moved up by 1.50 eV, which makes the least direct gap 3.38 eV, as in HSE06. That is also its band gap, to within 0.02 eV.", "The transition across r²SCAN's least direct gap, at the zone-boundary point k = (0.5, 0, 0), is weak: its Kane energy 2|p|²/m is 0.03 eV, as a mean over polarisations. No transition at that point up to 3.0 eV higher has a mean Kane energy of 1 eV.", "Some polarisation reaches 1 per μm at 3.38 eV, and at 4.64 eV all of them do, a spread of 1.26 eV. The first polarisation lies at 44° from a and the last at 37° from c, 81° apart.", "Up to 10 eV, the mean ε₂, smoothed by 0.1 eV, has a peak of 0.64 at 4.1 eV.", "The remaining notes are on the crystal's structure and ground state.", "The crystal's relaxation moved far from the starting structure.", "The magnetic order is undecided, since the lowest states are too close to rank with confidence.", "The gap depends on the order: in r²SCAN and on the same k-points, another state, with opposed spins and no net moment, has a gap that is 0.08 eV wider."]}, "run_times": {"this_property": ["HSE06 single point with band energies (50 atoms, 18 k-points, bands at 6 k-points, spin-polarised): 71 s on 32 vCPUs (AMD EPYC).", "r²SCAN single point with independent-particle optics (50 atoms, 80 k-points, 40-point k-mesh for the optics, 280 bands, k·p interpolation between the k-points, spin-polarised): 2.5 min on 16 vCPUs (AMD EPYC).", "r²SCAN single point with independent-particle optics (50 atoms, 80 k-points, 1 k-point for the optics, 86 empty bands, spin-polarised): 3.1 min on 16 vCPUs (AMD EPYC).", "Together these used 2.1 vCPU-hours."]}}